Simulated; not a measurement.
{"formula": "Ba2EuTaO6", "space_group": "R-3", "property": "magnetic ordering temperature, exchange couplings and magnons", "method": {"name": "r²SCAN+U (U = 5.4 eV on Eu) linear response, with a classical Monte Carlo", "program": "The DFT code and UppASD 6.0.2", "known_error": "Our tests had too few crystals with such spins to give its error."}, "notes": ["These values belong to the calculated collinear order, which may well not be the real one, and another order would have others.", "The spins are turned slightly, with all the electrons free to relax, and the energy is mapped on E = −Σ J e·e over pairs of unit vectors, so a positive J favours parallel spins.", "The response is on a k-mesh of 75 points, with 212 empty bands and a smearing of 0.05 eV.", "The Curie–Weiss temperature is much rougher than an ordering temperature, and can have the wrong sign where couplings compete.", "With the same couplings, quantum spins S would have mean-field and Curie–Weiss temperatures (S + 1)/S times as large as these classical ones.", "The model leaves out the spins' dipolar energy, which matters where they order at a few kelvin.", "With a U the couplings and magnons may still be too strong. Classical spins order too low, which can hide that in the temperature.", "The values leave out spin–orbit coupling.", "The remaining notes are on the crystal's structure and ground state.", "r²SCAN puts Eu's filled 4f levels too high, which narrows the gap of a compound of divalent Eu or closes it, and its volume can be 5% too small. It also binds trivalent Eu too weakly, by about 0.6 eV for each Eu atom beyond its usual error, in our test against measurement.", "Beside the open 4f shell of trivalent Ce, Eu or Yb, the gap in r²SCAN usually opens at the 4f levels, and was 4 to 8 times too narrow in our tests on five oxides.", "r²SCAN can choose the wrong magnetic order, or give one to a crystal that really has none."], "caution": "Some of these results are doubtful; see the notes after them.", "structure": {"cell": {"a": 6.053, "c": 14.617}, "sites": [["Ba", "6c", 0, 0, 0.2511], ["Eu", "3a", 0, 0, 0], ["Ta", "3b", 0, 0, 0.5], ["O", "18f", 0.0257, 0.4693, 0.2453]], "relaxed_in": "r²SCAN", "starting_structure": "a calculated one from the Materials Project"}, "values": {"curie_temperature_K": null}, "ground_state": {"method": "r²SCAN", "program": "dft", "energy_above_hull_meV_per_atom": 0, "magnetic_order": "ferromagnetic", "kind_of_order_is_decided_in_this_method": false}, "notes_on_the_results": {"notes": ["None of the figures below is given as a value, since its Eu has the moment of the trivalent ion, whose real orbital moment cancels its spin, so that the real crystal may lack the model's spins on Eu.", "In this calculation it is an insulator. Its spins are Eu 5.99 μB, with what they induce around them.", "The chief couplings in meV, each with the first atom's number of such neighbours: Eu–Eu +0.03 (2 at 6.00 Å), −0.01 (4 at 6.00 Å), −0.37 (2 at 6.05 Å), +0.07 (2 at 6.05 Å), −0.06 (2 at 6.05 Å), −0.04 (6 at 8.52 Å).", "All of one atom's couplings add up to: Eu −0.90 meV. The model fades them out between 7 and 14 Å, and each sum is of the faded ones, though the chief couplings are given whole.", "Cooled in UppASD, the model ends in another collinear order, 1.00 meV per spin below this order. In that state the Eu–Eu pairs at 6.05 Å that are parallel in this order have a mean cosine of −0.33, and the Eu–Eu pairs at 8.52 Å that are parallel in this order have a mean cosine of −1.00.", "In a classical Monte Carlo (UppASD) the cooled state orders at 2.6 K, against 4.2 K in mean field. That state isn't the collinear order that was calculated. Couplings from small turns may not hold so far from the calculated order, so they suggest only that turning some spins would lower it. The Curie–Weiss temperature is −3.5 K.", "In our tests this response put near neighbours' couplings up to about 4 meV too far in favour of the order that it started from. With couplings as weak as these, that can decide whether the order is stable, and raise its temperature and its magnons' energies and speeds.", "The remaining notes are on the crystal's structure and ground state.", "The crystal's relaxation began in space group I4/m with 10 atoms in the primitive cell, and didn't keep that symmetry.", "Its Eu has a moment of about 6 μB, which marks it as trivalent, or nearly so. The real trivalent ion has no moment in its ground state, since its orbital moment, which is left out here, cancels its spin. r²SCAN also puts its one empty majority-spin 4f level at or just above the Fermi level, which closes any real gap or makes it far too narrow."]}, "run_times": {"this_property": ["r²SCAN+U single point (20 atoms, 60 k-points, spin-polarised, light settings): 13 s on 16 vCPUs (AMD EPYC).", "r²SCAN+U single point with exchange couplings (20 atoms, 75 k-points, spin-polarised): 4.9 min on 16 vCPUs (AMD EPYC).", "UppASD, classical Heisenberg Monte Carlo temperature scan with the model's ground state (2 spins and 78 couplings per cell, supercells of some thousands of spins): 24 s on 16 vCPUs (Intel Xeon).", "Together these used 88 vCPU-minutes."]}}